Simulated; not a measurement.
{"formula": "HfZr2Pd5", "space_group": "Pbam", "property": "relaxed structure and formation energy", "method": {"name": "r²SCAN", "program": "dft", "known_error": "On alloys and other crystals with few anions or none in our tests, it missed measured formation enthalpies by 0.05 eV per atom and volumes by 1.5% on average. Its competing phases and elements may have used any of our builds. Put on one zero, their energies agreed within 0.13 meV per atom in nine of ten, but about one magnetic run in fifty ended in another state."}, "notes": ["A learned potential took the relaxation's first steps, and DFT finished it. No distortion of lower symmetry was looked for, except any that an order of spins or orbitals brings, so the crystal may be unstable against one.", "The values with spin–orbit coupling rest on a further run, with no atom moved. All the others leave it out.", "The hull is built from a list of measured and predicted phases of these elements, in the same method. Most of those were relaxed by a learned potential and then loosely by DFT, which in a few left the potential's cell as it was.", "In our tests the cohesive energies of 22 transition metals missed by 0.4 eV per atom on average, and a compound carries its elements' errors in proportion.", "The states at the Fermi level are averaged over about 0.1 eV.", "A label such as Pd1 counts that element's sites, in the structure's order.", "The formation energy is relative to hcp Hf, ω-Zr (lower in r²SCAN than its usual form) and fcc Pd (ferromagnetic in r²SCAN, unlike the real metal; the moments lower that metal by about 10 meV per Pd atom).", "Our list of phases has no other structure of this formula, so none was compared."], "values": {"formation_energy_eV_per_atom": -0.708, "energy_above_hull_meV_per_atom": 76, "cohesive_energy_eV_per_atom": 5.49, "band_gap_eV": 0.0, "states_at_fermi_level_per_eV_per_atom": 0.62, "unenhanced_sommerfeld_coefficient_mJ_per_K2_per_mol_of_atoms": 1.45, "density_g_per_cm3": 10.62, "volume_Å3_per_atom": 17.45, "magnetic_order": "none", "formation_energy_with_spin_orbit_eV_per_atom": -0.707, "band_gap_with_spin_orbit_eV": 0.0, "states_at_fermi_level_with_spin_orbit_per_eV_per_atom": 0.62, "dimensions_of_bonding": 3, "is_polar": false, "nearest_neighbours_Å": {"Zr–Pd": 2.69, "Hf–Pd": 2.74, "Pd–Pd": 2.76}, "neighbours": {"Hf": "10 Pd at 2.74 to 3.07 Å and 4 Zr at 3.45 Å", "Zr": "10 Pd at 2.69 to 3.23 Å, 2 Hf at 3.45 Å and 3 Zr (2 at 3.52 and 1 at 3.58 Å)", "Pd1": "8 Pd (2 at 2.77, 4 at 3.15 and 2 at 3.18 Å), 2 Hf at 2.83 Å and 4 Zr at 2.96 Å", "Pd2": "4 Zr (2 at 2.75 and 2 at 3.23 Å), 6 Pd at 2.77 to 3.18 Å and 2 Hf at 2.90 and 3.07 Å", "Pd3": "4 Zr at 2.69 to 3.01 Å, 2 Hf at 2.74 Å and 5 Pd (1 at 2.76, 2 at 2.93 and 2 at 3.15 Å)"}, "lowest_mixture_of_other_formulas": [{"formula": "Zr7Pd10", "space_group": "Cmce", "share_of_atoms": 0.607, "formation_energy_eV_per_atom": -0.75, "structure_is_by_analogy": true}, {"formula": "Hf3Pd5", "space_group": "P4/mmm", "share_of_atoms": 0.214, "formation_energy_eV_per_atom": -0.797, "structure_is_by_analogy": true}, {"formula": "HfPd3", "space_group": "P6_3/mmc", "share_of_atoms": 0.179, "formation_energy_eV_per_atom": -0.881, "structure_is_from": "the Materials Project"}], "energy_above_that_mixture_meV_per_atom": 76}, "structure": {"cell": {"a": 5.66, "b": 10.44, "c": 4.725}, "sites": [["Hf", "2a", 0, 0, 0], ["Zr", "4h", 0.1532, 0.35, 0.5], ["Pd", "2c", 0, 0.5, 0], ["Pd", "4g", 0.1965, 0.7432, 0], ["Pd", "4h", 0.1748, 0.0923, 0.5]], "relaxed_in": "r²SCAN", "before_relaxation": {"source": "a calculated one from the Alexandria database", "space_group": "Pbam", "cell": {"a": 5.68, "b": 10.595, "c": 4.734}, "sites": [["Hf", "2a", 0, 0, 0], ["Zr", "4h", 0.1523, 0.3512, 0.5], ["Pd", "2c", 0, 0.5, 0], ["Pd", "4g", 0.1871, 0.7438, 0], ["Pd", "4h", 0.1708, 0.094, 0.5]]}}, "notes_on_the_results": {"notes": ["No lower state came from starting with parallel or opposed spins."]}, "run_times": {"relaxation_and_ground_state": ["The learned potential PET-MAD, first guess at the structure, which DFT may not use (16 atoms): 17 s on 4 vCPUs (AMD EPYC).", "r²SCAN single point, 2 runs (16 atoms): 21 s (36 k-points, spin-polarised) and 21 s (120 k-points, light settings) on 4 vCPUs (Intel Xeon).", "r²SCAN single point, 9 runs: from 12 s (16 atoms, 120 k-points, spin-polarised, light settings) to 42 s (32 atoms, 60 k-points, spin-polarised, light settings) on 16 vCPUs (Intel Xeon), summing to 4.0 min.", "r²SCAN relaxation (16 atoms, 144 k-points, 6 steps): 39 s on 16 vCPUs (Intel Xeon).", "r²SCAN single point with band energies (16 atoms, 168 k-points, bands at 174 k-points): 33 s on 16 vCPUs (Intel Xeon).", "r²SCAN single point with density of states (16 atoms, 64 k-points, 512-point k-mesh for the density of states): 19 s on 16 vCPUs (Intel Xeon).", "r²SCAN+SOC single point with density of states (16 atoms, 64 k-points, 512-point k-mesh for the density of states): 1.9 min on 16 vCPUs (Intel Xeon).", "Together these used 2.1 vCPU-hours."]}}